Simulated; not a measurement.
{"what": "Modifying a surface, as before an etch: Se replaced by S, on a monolayer of WSe₂", "coverage": "12 exchanges in the cell, which is 8.0 per nm², or 3/4 for each (1×1) cell of the unreconstructed face", "series": "The coverage changes, through 1, 4, 8, 12 and 16 in the cell.", "method": "Plane-wave PAW DFT in our DFT code, with a smooth cutoff centred on 570 eV, a Γ-centred 3×3 mesh, a dipole correction, and Gaussian smearing of 0.02 eV, extrapolated to zero. Slabs and gases were relaxed in r²SCAN+rVV10. RPBE, rev-vdW-DF2 and HSE06 are single points on the r²SCAN+rVV10 structures and lattice, and of those only rev-vdW-DF2 has dispersion. The cell keeps the untreated lattice, so a modified layer can be strained. Energies have no zero-point, thermal or spin–orbit terms, and none is a barrier. Each slab's energy had a search for lower electronic states, spin-polarised ones included (a lighter one in HSE06). Each gas is the lowest of a few shapes, in each functional's own lowest spin, which needn't be the measured ground state.", "starting_surface": "W₁₆Se₃₂, over 150.9 Å². The sheet has the bulk crystal's lattice, and its lowest plane of atoms is held.", "search": "Basin hopping with short anneals, on the learned potential PET-MAD-S (1.6), which has no spin, tried 19,314 structures, with the added atoms on the surface, in its bonds and beneath it. The lowest structures on like materials and at a lower coverage (repeated at other sites) were also tried here, first on a learned potential. The surface's own atoms could move, but none was added or lost beyond the exchange, which fixes only the net composition. A structure didn't count if a molecule had come off, if two like added atoms had bonded, if one lay among the held atoms, or if it stood over 6 Å above the starting top. DFT calculated 5 of them and relaxed 4, with PET-MAD-S choosing the optimiser's steps. The lowest in this cell needn't be the real surface's form, nor one that it can reach.", "known_errors": "This surface's values haven't been checked against measurements. On elemental metals, r²SCAN+rVV10 overbound 14 measured adatoms by a mean 12% of their bonds (0.41 eV), and RPBE erred by 5%. Against nine measured enthalpies of reactions among main-group gases, the bare electronic energies were off by a mean 2% (0.16 eV) in r²SCAN+rVV10, 8% in RPBE, 5% in rev-vdW-DF2 and 2% in HSE06. Against four of tungsten's fluorides, which also lack spin–orbit coupling, r²SCAN+rVV10 overbound by a mean 7% (0.9 eV). Removal energies haven't been checked against measurements, and aren't etch rates. They can jump by several eV between coverages, with how well the hole heals. Of about 1,600 whose remaining atoms another calculation also reached, a fifth were over 10% lower with the rest in its lowest known form. RPBE's removal energies can be far below the others'. In one test each on Si, TiN and HfO₂, relaxing the slabs in RPBE at its own volume raised them by 1, 5 and 19% (up to 0.65 eV), which closed under a fifth of that difference. A second search, twice as hard and from another seed, ended over 0.05 eV a cell above or below the first in 3 of 78 plain overlayers, and in 33 of 76 rebuilt layers. Those 33 differed by a median 3% of the mean reaction energy (0.04 eV), and four by over 10%. On the same structures and one k-point, VASP differed from our DFT code by a mean 0.7% in both 173 reaction energies (0.01 eV) and 100 removal energies (0.03 eV).", "lowest_structure_in_r²SCAN+rVV10": "The added atoms lie on the surface, and break none of its back bonds.", "reaction_energies_eV (negative is downhill)": [{"reaction": "Se(surface) + H₂S(g) → S(surface) + H₂Se(g)", "mean_from_the_starting_surface": {"r²SCAN+rVV10": 0.09, "RPBE": 0.03, "rev-vdW-DF2": 0.05, "HSE06": 0.11}, "methods_on_its_sign": "too near zero to tell", "mean_from_8_to_12_in_the_cell": {"r²SCAN+rVV10": 0.12, "RPBE": 0.06, "rev-vdW-DF2": 0.09, "HSE06": 0.14}}, {"reaction": "Se(surface) + 1/2 S₂(g) → S(surface) + 1/2 Se₂(g)", "mean_from_the_starting_surface": {"r²SCAN+rVV10": -0.3, "RPBE": -0.4, "rev-vdW-DF2": -0.35, "HSE06": -0.31}, "methods_on_its_sign": "they agree"}], "taking_off_an_atom": {"about": "The energy to take one atom of the surface into the gas, alone or with ligands from within 5 Å. PET-MAD-S ranked up to 12 unlike atoms that have enough within that reach, mostly with only their own and the nearest others, and DFT relaxed what the easiest of those left behind. That had no further search, so each value is an upper bound on its reaction's energy in this cell. A lone atom was taken from a modified site. Bonds and moves are net changes, since a like atom can drop into the hole. Only these products were tried.", "from_the_starting_surface": [{"leaves_as": "Se(g)", "its_unpaired_electrons_in_r²SCAN+rVV10": 2, "energy_eV": {"r²SCAN+rVV10": 5.79, "RPBE": 4.7, "rev-vdW-DF2": 5.65, "HSE06": 5.54}, "methods_on_the_sign": "they agree", "bonds_cut": {"Se–W": 3}, "atoms_tried": 1, "largest_move_of_the_rest_Å": 0.08}]}, "the_modified_layer": {"about": "All in r²SCAN+rVV10, as means over each group. For the surface's own atoms, two numbers are the values before and after the modification. Bonds are judged by distance. A back bond joins two of the starting surface's atoms, other than H and terminal groups, and counts as broken once it's 25% longer or another atom has gone into it. ICOHP (more negative for a stronger covalent bond, and not a bond energy) and the bond order ICOBI come from our DFT code's own, still provisional projection, and compare only between bonds of the same elements. Bader's charges are left out where their basins are in doubt. Löwdin's depend on the projection, and show only trends.", "added_atoms": [{"atoms": "12 S, bonded to 3 W", "height_over_those_Å": 1.5, "Bader_charge_e": -0.77, "Löwdin_charge_e": -0.17, "S–W": {"length_Å": 2.424, "ICOHP_eV": -3.7, "ICOBI": 0.66}}], "lowest_and_highest_added_atom_over_the_starting_top_Å": [-0.15, -0.15], "mean_distance_to_the_nearest_like_added_atom_Å": {"S": 3.29}, "the_surface's_atoms": [{"atoms": "12 W, bonded to 2 S of the added atoms", "rise_Å": 0.01, "Bader_charge_e": [1.18, 1.29], "change_of_Löwdin_charge_e": 0.06, "back_bonds_an_atom": {"before": 6.0, "kept": 4.0, "lost_in_the_exchange": 2.0}, "kept_back_bonds": {"to": "Se", "length_Å": [2.53, 2.538], "ICOHP_eV": [-3.38, -3.35], "ICOBI": [0.654, 0.657]}}, {"atoms": "4 W, bonded to 3 S of the added atoms", "rise_Å": 0.01, "Bader_charge_e": [1.18, 1.35], "change_of_Löwdin_charge_e": 0.08, "back_bonds_an_atom": {"before": 6.0, "kept": 3.0, "lost_in_the_exchange": 3.0}, "kept_back_bonds": {"to": "Se", "length_Å": [2.53, 2.535], "ICOHP_eV": [-3.38, -3.36], "ICOBI": [0.654, 0.655]}}], "broken_back_bonds_in_the_cell": 0}, "levels_eV": {"about": "The edges are the highest filled and lowest empty levels on the mesh, from the vacuum over the top face.", "edges": {"r²SCAN+rVV10": {"before": {"whole_slab": [-5.35, -3.65]}, "after": {"whole_slab": [-5.83, -4.28]}}, "HSE06": {"before": {"whole_slab": [-5.48, -3.44]}, "after": {"whole_slab": [-6.03, -4.1]}}}, "rise_of_the_vacuum_level_over_the_held_atoms'_potential": {"r²SCAN+rVV10": 0.5, "RPBE": 0.52, "rev-vdW-DF2": 0.5, "HSE06": 0.52}}, "other_structures": {"others_that_r²SCAN+rVV10_relaxed_to_within_0.01_to_0.2_eV_a_cell": 3}, "structure": {"about": "Relaxed in r²SCAN+rVV10, in Cartesian Å, and without its 0 deepest atoms.", "cell": [[13.2, 0.0, 0.0], [-6.6, 11.431, 0.0], [0.0, 0.0, 23.0]], "added": ["S 8.25 0.95 5.18", "S 8.25 6.67 5.18", "S 6.61 3.81 5.18", "S 3.29 9.53 5.18", "S 9.89 3.81 5.18", "S 1.65 6.67 5.18", "S 0.01 9.53 5.18", "S -3.31 9.53 5.18", "S 6.61 9.53 5.18", "S 0.01 3.81 5.18", "S 3.29 3.81 5.18", "S 1.65 0.95 5.18"], "others": ["Se 4.95 6.67 5.35", "Se -1.65 6.67 5.35", "Se 11.55 0.95 5.35", "Se 4.95 0.95 5.35", "W 4.95 4.75 3.68", "W -1.65 4.75 3.68", "W 4.95 10.46 3.68", "W -1.65 10.46 3.68", "W 3.29 7.63 3.68", "W 9.89 1.91 3.68", "W -3.31 7.63 3.68", "W 6.61 1.91 3.68", "W 6.61 7.63 3.68", "W 8.25 4.77 3.68", "W 1.65 10.48 3.68", "W 0.01 7.63 3.68", "W 1.65 4.77 3.68", "W 0.01 1.91 3.67", "W 3.29 1.91 3.67", "W -4.95 10.48 3.67", "Se 8.25 0.95 2.00", "Se 8.25 6.67 2.00", "Se 6.60 3.81 2.00", "Se 4.95 6.67 2.00", "Se 9.90 3.81 2.00", "Se 3.30 9.53 2.00", "Se -1.65 6.67 2.00", "Se 0.00 9.53 2.00", "Se 3.30 3.81 2.00", "Se 1.65 6.67 2.00", "Se -3.30 9.53 2.00", "Se 11.55 0.95 2.00", "Se 6.60 9.53 2.00", "Se 4.95 0.95 2.00", "Se 0.00 3.81 2.00", "Se 1.65 0.95 2.00"]}, "run_times": ["r²SCAN+rVV10 relaxation of the starting surface in our DFT code, with other functionals' single points (48 atoms): 1,928 s on 16 vCPUs (AMD EPYC 9755).", "r²SCAN+rVV10 relaxations of a gas in our DFT code, with other functionals' single points, 5 runs (1 to 3 atoms): 191 to 1,272 s each on 8 vCPUs (AMD EPYC, AMD EPYC 9755).", "relaxations with the treatment undone, on the learned potential PET-MAD-S (1.6): 53 s on 16 vCPUs (AMD EPYC 9755).", "r²SCAN+rVV10 relaxations of the surfaces that products leave behind, in our DFT code, with other functionals' single points (47 atoms): 2,193 s on 16 vCPUs (AMD EPYC 9755).", "HSE06 single points in our DFT code, from r²SCAN+rVV10's states, 2 runs (47 to 48 atoms): 48 to 90 s each on one H100.", "basin hopping on the learned potential PET-MAD-S (1.6), 2 runs (48 atoms): 3,594 to 3,979 s each on 16 vCPUs (AMD EPYC 9755).", "r²SCAN+rVV10 relaxations of a coverage's candidates in our DFT code, with other functionals' single points (48 atoms): 2,697 s on 16 vCPUs (AMD EPYC 9755).", "relaxations with a learned potential, and not DFT (48 atoms): 1 s on one shared H100.", "a look for atoms to remove, on the learned potential PET-MAD-S (1.6): 1 s on 16 vCPUs (AMD EPYC 9755)."]}